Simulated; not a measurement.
{"formula": "Cs2BaIn2I6", "space_group": "C2/m", "property": "relaxed structure and formation energy", "method": {"name": "r²SCAN+rVV10", "program": "our DFT code"}, "notes": ["The values with spin–orbit coupling rest on a further run, with no atom moved. All the others leave it out. In our tests on six compounds, our DFT code and VASP differed by 0.01 eV per atom on average in the coupling's effect on the formation energy.", "The hull is built from a list of measured and predicted phases of these elements, in the same method. Most of those were relaxed by a learned potential and then loosely by DFT, which in a few left the potential's cell as it was.", "A label such as I1 counts that element's sites, in the structure's order.", "The formation energy is relative to bcc Cs, bcc Ba, fcc In and solid I₂.", "Our list of phases has no other structure of this formula, so none was compared.", "The gap of a halide in r²SCAN+rVV10 is typically 25 to 35% too narrow, by our tests."], "structure": {"cell": {"a": 16.162, "b": 8.671, "c": 8.53, "beta": 108.37}, "sites": [["Cs", "4i", 0.287, 0, 0.8029], ["Ba", "2a", 0, 0, 0], ["In", "4i", 0.3963, 0, 0.4443], ["I", "4i", 0.189, 0, 0.3261], ["I", "8j", 0.0969, 0.2574, 0.815]], "relaxed_in": "r²SCAN+rVV10", "before_relaxation": {"source": "a calculated one from the Alexandria database", "space_group": "C2/m", "cell": {"a": 16.869, "b": 9.067, "c": 8.853, "beta": 110.53}, "sites": [["Cs", "4i", 0.2717, 0, 0.7978], ["Ba", "2a", 0, 0, 0], ["In", "4i", 0.3957, 0, 0.4201], ["I", "4i", 0.1924, 0, 0.3218], ["I", "8j", 0.0944, 0.259, 0.8311]]}}, "values": {"formation_energy_eV_per_atom": -1.313, "energy_above_hull_meV_per_atom": 110, "cohesive_energy_eV_per_atom": 2.93, "band_gap_eV": 2.66, "gap_is_direct": true, "least_direct_gap_eV": 2.66, "density_g_per_cm3": 4.08, "volume_Å3_per_atom": 51.57, "magnetic_order": "none", "formation_energy_with_spin_orbit_eV_per_atom": -1.299, "band_gap_with_spin_orbit_eV": 2.59, "least_direct_gap_with_spin_orbit_eV": 2.59, "dimensions_of_bonding": 3, "is_polar": false, "nearest_neighbours_Å": {"In–I": 3.08, "Ba–I": 3.39, "Cs–I": 3.83}, "neighbours": {"Cs": "7 I (5 at 3.83 to 3.87 and 2 at 4.52 Å) and 1 In at 3.99 Å [1 more I at 5.18 Å]", "Ba": "6 I (4 at 3.39 and 2 at 3.42 Å) [BaI₆ octahedron, angles 82 to 98°]", "In": "3 I (2 at 3.08 and 1 at 3.18 Å), 1 In at 3.18 Å and 1 Cs at 3.99 Å [InI₃, with angles of 86 and 93°]", "I1": "1 In at 3.18 Å, 1 Ba at 3.42 Å and 3 Cs (1 at 3.87 and 2 at 4.52 Å)", "I2": "1 In at 3.08 Å, 1 Ba at 3.39 Å and 2 Cs at 3.83 and 3.84 Å"}, "lowest_mixture_of_other_formulas": [{"formula": "InI", "space_group": "Cmcm", "share_of_atoms": 0.364, "formation_energy_eV_per_atom": -0.522, "structure_is_from": "the Materials Project"}, {"formula": "CsBa2I5", "space_group": "P2_1/c", "share_of_atoms": 0.364, "formation_energy_eV_per_atom": -2.039, "structure_is_by_analogy": true}, {"formula": "CsI", "space_group": "Pm-3m", "share_of_atoms": 0.273, "formation_energy_eV_per_atom": -1.802, "structure_is_from": "the Materials Project"}], "energy_above_that_mixture_meV_per_atom": 110}, "notes_on_the_results": {"notes": ["DFT reaches this structure both by itself and after a learned potential has taken the relaxation's first steps. No distortion of lower symmetry was looked for, except any that an order of spins or orbitals brings, so the crystal may be unstable against one.", "Through its 6 I, Ba shares corners with 6 In. Through its 3 I, In shares corners with 3 Ba. That count leaves out Cs.", "No moments survive from a start with parallel spins.", "The band gap is direct, at Γ."], "on_the_method": {"known_error": "On compounds with a large volume per atom in our tests, it missed measured formation enthalpies by 0.06 eV per atom and volumes by 1.7% on average. Its competing phases and elements may have used any of our builds. Put on one zero, their energies agreed within 0.13 meV per atom in nine of ten, but about one magnetic run in fifty ended in another state."}}, "run_times": {"relaxation_and_ground_state": ["The learned potential PET-MAD, first guess at the structure, which DFT may not use (11 atoms): 11 s on 4 vCPUs (AMD EPYC).", "Our DFT code, r²SCAN+rVV10 single point, 2 runs (11 atoms): 8 s (15 k-points) and 24 s (24 k-points, spin-polarised) on 4 vCPUs (Intel Xeon).", "Our DFT code, r²SCAN+rVV10 single point (11 atoms, 24 k-points, spin-polarised): 10 s on 16 vCPUs (Intel Xeon).", "Our DFT code, r²SCAN+rVV10 relaxation, 3 runs (11 atoms): from 5 s (12 k-points, 5 steps) to 17 s (24 k-points, 8 steps) on 16 vCPUs, summing to 31 s.", "Our DFT code, r²SCAN+rVV10 single point with band energies (11 atoms, 24 k-points, bands at 51 k-points): 15 s on 16 vCPUs (Intel Xeon).", "Our DFT code, r²SCAN+rVV10 single point with band energies (11 atoms, 24 k-points, bands at 5 k-points): 18 s on 4 vCPUs (Intel Xeon).", "Our DFT code, r²SCAN+rVV10+SOC single point with band energies (11 atoms, 15 k-points, bands at 9 k-points): 26 s on 16 vCPUs (Intel Xeon).", "Together these used 26 vCPU-minutes."]}}